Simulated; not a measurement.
{"formula": "ZrV6P4", "space_group": "P-6m2", "property": "optical response and colour of a metal", "method": {"name": "r²SCAN", "program": "dft", "known_error": "In our tests on 21 metals, its reflectance near 633 nm missed the measured one by 4 percentage points in the median, but by 19 to 28 in copper, TiN and AuAl₂, and in an earlier test by 38 in VN."}, "notes": ["The spectrum is that of independent particles, without local fields or spin–orbit coupling. The free electrons' damping isn't calculated, but taken as 0.1 eV. The transitions between bands are smeared by 0.1 eV, and their lifetimes, which would smooth peaks and dips, are left out.", "A reflectance is a flat surface's at normal incidence, and the colour is that of its mirror reflection in daylight. They and ε are means over polarisations. The film is free-standing and has that mean ε, and the sunlight is AM1.5G. The sphere is far smaller than the wavelength, and a value for a range is a mean over photon energy.", "These are the figures of the magnetic order that is given, and can change much with that order. The plasma energy and colour can be far off if the moments are false.", "The lowest plasmon is taken as the first energy at which ε₁ rises through zero with an ε₂ under 2, or under 5 if that zero is sharp. The strongest peak of energy loss can lie far higher. Over 8 eV ε₁ often grazes zero, so the plasmon can be many eV wide, and another zero could have counted. Its energy hasn't been tested against measurement.", "The remaining notes are on the crystal's structure and ground state.", "r²SCAN can give a metal moments that are too large, or that the real one lacks, and can choose the wrong order."], "structure": {"cell": {"a": 7.257, "c": 3.286}, "sites": [["Zr", "1a", 0, 0, 0], ["V", "3j", 0.5323, 0.4677, 0], ["V", "3k", 0.2019, 0.7981, 0.5], ["P", "1c", "1/3", "2/3", 0], ["P", "3k", 0.819, 0.181, 0.5]], "relaxed_in": "r²SCAN", "starting_structure": "a calculated one, made by putting other elements into a structure from the Materials Project or the Crystallography Open Database and relaxing it with the learned potential PET-OMat"}, "values": {"unscreened_plasma_energy_of_free_electrons_eV": 2.06, "least_unscreened_plasma_energy_over_polarisations_eV": 1.83, "polarisation_of_plasmon_and_onset": "along c", "lowest_plasmon_eV": 20.87, "interband_onset_eV": null, "reflectance_percent": {"450 nm": 52, "550 nm": 55, "633 nm": 56, "650 nm": 55}, "permittivity_at_633_nm": {"ε1": 4.3, "ε2": 26}, "interband_ε2": {"0.5 eV": 52, "0.75 eV": 51, "1 eV": 55, "1.25 eV": 37, "1.5 eV": 28, "2 eV": 26, "3 eV": 15, "5 eV": 10}, "colour_CIELAB": {"L*": 79, "a*": 1, "b*": 2, "C*": 2}, "sunlight_absorbed_by_an_opaque_piece_percent": 42, "daylight_through_a_10_nm_film_percent": 20, "width_of_hyperbolic_range_eV": 0.0, "absorption_of_a_small_sphere_in_water_um2_per_um3": {"400 to 700 nm": 13, "700 to 1350 nm": 4.3}, "mean_interband_ε2_from_800_to_2500_nm": 45}, "ground_state": {"method": "r²SCAN", "program": "dft", "energy_above_hull_meV_per_atom": 48, "magnetic_order": "ferrimagnetic"}, "notes_on_the_results": {"notes": ["The free electrons' plasma energy is 2.06 eV (1.8 across c and 2.5 along c). The plasmon is given for light polarised along c, where the crystal conducts best. That polarisation's ε₁ first rises through zero at 0.43 eV, but with an ε₂ of 73 that is too damped to count as a plasmon. The lowest zero that is sharp, or has little loss, is the plasmon at 20.87 eV.", "Up to 8 eV, the mean ε₂ of the transitions between bands has a local peak of 11 at 6.1 eV. For light polarised along c, the ε₂ of the transitions between bands is already over 1 at 0.3 eV, the lowest energy that is looked at, so no onset is given. A clear window, in which it stays under 1 just above the plasmon, is looked for only where the plasmon lies under 5 eV.", "At 633 nm, depending on the polarisation, it reflects 57% across c and 53% along c, a contrast of 4 points.", "The absorption of a small sphere of it in water has no strong, clear peak between 0.5 and 5 eV, but rises to 42 μm² per μm³ by 5 eV. The sphere's plasmon needs ε₁ near −3.5 and a small ε₂.", "From 2.07 eV to 3.14 eV, ε₁ is negative for one polarisation and positive for another, and that is the widest of several such stretches. But to count as hyperbolic it has to be larger in size than ε₂ in both, and no such range is 0.05 eV wide. Within that stretch it comes nearest at 2.88 eV, where ε is −3.0 + 16i across c and 2.5 + 18i along c."]}, "run_times": {"this_property": ["r²SCAN single point with independent-particle optics (11 atoms, 735 k-points, 140 bands, k·p interpolation between the k-points, spin-polarised): 59 s on 16 vCPUs (AMD EPYC)."]}}